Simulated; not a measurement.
{"formula": "Sn3Ir2S3", "space_group": "R-3", "property": "relaxed structure and formation energy", "method": {"name": "r²SCAN", "program": "dft", "known_error": "On compounds other than oxides and halides in our tests, it missed measured formation enthalpies by 0.06 eV per atom and volumes by 1.6% on average. Its competing phases and elements may have used any of our builds. Put on one zero, their energies agreed within 0.13 meV per atom in nine of ten, but about one magnetic run in fifty ended in another state."}, "notes": ["A learned potential took the relaxation's first steps, and DFT finished it. No distortion of lower symmetry was looked for, except any that an order of spins or orbitals brings, so the crystal may be unstable against one.", "The values with spin–orbit coupling rest on a further run, with no atom moved. All the others leave it out.", "The hull is built from a list of measured and predicted phases of these elements, in the same method. Most of those were relaxed by a learned potential and then loosely by DFT, which in a few left the potential's cell as it was.", "In our tests the cohesive energies of 22 transition metals missed by 0.4 eV per atom on average, and a compound carries its elements' errors in proportion.", "A label such as Sn1 counts that element's sites, in the structure's order."], "values": {"formation_energy_eV_per_atom": -0.557, "energy_above_hull_meV_per_atom": 0, "cohesive_energy_eV_per_atom": 4.67, "band_gap_eV": 0.96, "gap_is_direct": true, "least_direct_gap_eV": 0.96, "density_g_per_cm3": 8.28, "volume_Å3_per_atom": 20.98, "magnetic_order": "none", "formation_energy_with_spin_orbit_eV_per_atom": -0.547, "band_gap_with_spin_orbit_eV": 0.99, "least_direct_gap_with_spin_orbit_eV": 0.99, "dimensions_of_bonding": 3, "is_polar": false, "nearest_neighbours_Å": {"Ir–S": 2.41, "Sn–Ir": 2.55, "Sn–S": 2.56}, "neighbours": {"Sn1": "2 S at 2.57 and 2.76 Å and 2 Ir at 2.57 Å [2 more S at 3.39 to 3.40 Å]", "Sn2": "2 Ir at 2.55 and 2.59 Å and 2 S at 2.56 and 2.76 Å [2 more S at 3.38 to 3.41 Å]", "Ir1": "3 S at 2.44 Å and 3 Sn at 2.57 Å", "Ir2": "3 S (1 at 2.41, 1 at 2.45 and 1 at 2.48 Å) and 3 Sn (1 at 2.55, 1 at 2.57 and 1 at 2.59 Å)", "S1": "2 Ir at 2.44 and 2.45 Å and 2 Sn at 2.56 and 2.76 Å", "S2": "2 Ir at 2.41 and 2.48 Å and 2 Sn at 2.57 and 2.76 Å"}, "shortest_distances_of_other_pairs_Å": {"Sn–Sn": 3.41}, "lowest_mixture_of_other_formulas": [{"formula": "SnIrS", "space_group": "P2_1/c", "share_of_atoms": 0.75, "formation_energy_eV_per_atom": -0.515, "structure_is_from": "our own calculations"}, {"formula": "SnS", "space_group": "Pnma", "share_of_atoms": 0.25, "formation_energy_eV_per_atom": -0.488, "structure_is_from": "the Materials Project"}], "energy_above_that_mixture_meV_per_atom": -48}, "measured": ["Measured on IrSn1.5S1.5 (alloy, skutterudite-type): density 8.42 g/cm³ (298 K, X-ray diffraction).", "Measured on IrSn1.5S1.5 (alloy, skutterudite-type, ordered anions, R-3): density 8.42 g/cm³ (298 K, X-ray density)."], "structure": {"cell": {"a": 12.376, "c": 15.187}, "sites": [["Sn", "18f", 0.0163, 0.1768, 0.3395], ["Sn", "18f", 0.0587, 0.6008, 0.6031], ["Ir", "6c", 0, 0, 0.2416], ["Ir", "18f", 0, 0.4983, 0.2414], ["S", "18f", 0.0178, 0.1819, 0.8348], ["S", "18f", 0.0517, 0.6002, 0.1002]], "relaxed_in": "r²SCAN", "before_relaxation": {"source": "a calculated one from the Alexandria database", "space_group": "R-3", "cell": {"a": 12.456, "c": 15.292}, "sites": [["Sn", "18f", 0.0162, 0.1767, 0.339], ["Sn", "18f", 0.0581, 0.6007, 0.6032], ["Ir", "6c", 0, 0, 0.2401], ["Ir", "18f", 0.0004, 0.4979, 0.2406], ["S", "18f", 0.0168, 0.1812, 0.835], ["S", "18f", 0.0521, 0.601, 0.1006]]}}, "notes_on_the_results": {"notes": ["Through its 3 S, each Ir shares corners with 3 Ir (Ir–S–Ir 120°). That count leaves out Sn.", "The formation energy is relative to grey Sn, fcc Ir and orthorhombic S₈.", "Learned potentials relaxed some other structures of this formula and put them higher, and DFT didn't calculate them. The nearest is in space group Pm-3, and is estimated to lie about 365 meV per atom higher.", "The relaxed crystal is itself among the listed phases, one from Alexandria.", "No moments survive from a start with parallel spins.", "The band gap is direct, at Γ.", "At its size, the gap in r²SCAN is typically 20 to 40% too narrow, by our tests, and can be under half the real one."]}, "run_times": {"relaxation_and_ground_state": ["The learned potential PET-MAD, first guess at the structure, which DFT may not use (32 atoms): 12 s on 4 vCPUs (Intel Xeon).", "r²SCAN single point, 3 runs (32 atoms): from 15 s (3×3×3 k-mesh) to 85 s (3×3×3 k-mesh, spin-polarised) on 4 vCPUs, summing to 2.1 min.", "r²SCAN single point (32 atoms, 128 k-points): 19 s on 16 vCPUs (AMD EPYC).", "r²SCAN relaxation (32 atoms, 32 k-points, 5 steps): 37 s on 4 vCPUs (AMD EPYC).", "r²SCAN single point with band energies, 3 runs (32 atoms, 32 k-points): from 53 s (bands at 22 k-points) to 94 s (bands at 19 k-points) on 4 vCPUs, summing to 3.5 min.", "r²SCAN+SOC single point with band energies (32 atoms, 3×3×3 k-mesh, bands at 10 k-points): 4 s on one H100 GPU.", "Together these used 31 vCPU-minutes and 4 s of an H100."]}}